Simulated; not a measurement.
{"formula": "Cs2NaCrH6", "space_group": "P-3m1", "property": "magnetocrystalline anisotropy and orbital moments", "method": {"name": "r²SCAN with spin–orbit coupling, in the projected form, by second variation", "program": "dft", "known_error": "On insulators with first-row d³ or high-spin d⁵ ions in our tests, it missed the measured anisotropy by up to 0.35 meV per magnetic atom. On eight of those in the DFT code, second variation missed by up to 0.13 meV, which was half of that crystal's measured value, and gave the wrong sign for one with a tiny anisotropy. r²SCAN has no unique form for spins that can tilt. On 60 random magnets with small cells, in the DFT code but with older PAW data and coarser k-meshes, the spin–orbit part in its multicollinear form, which we trust less, differed from the projected form's by a median of 21%, and had the other sign for 6. In the projected form, second variation came within 10% of self-consistent runs for 56 of the 58 of those that had both."}, "notes": ["These values belong to the calculated collinear order, which may well not be the real one, and another order would have others.", "The anisotropy is for 0 K, and includes the dipolar energy. We haven't tested the orbital moments against measurements.", "The remaining notes are on the crystal's structure and ground state.", "r²SCAN can choose the wrong magnetic order, or give one to a crystal that really has none."], "caution": "Some of these results are doubtful; see the notes after them.", "structure": {"cell": {"a": 6.353, "c": 5.611}, "sites": [["Cs", "2d", "1/3", "2/3", 0.2923], ["Na", "1a", 0, 0, 0], ["Cr", "1b", 0, 0, 0.5], ["H", "6i", 0.1294, 0.8706, 0.6837]], "relaxed_in": "r²SCAN", "starting_structure": "a calculated one from the Alexandria database"}, "values": {"anisotropy_constant_MJ_per_m3": 0.003, "anisotropy_energy_meV_per_magnetic_atom": 0.0036, "easy_axis": "a", "hard_axis": "[0.50 1 −0.36]", "direction_is_clear_of_the_known_error": false, "orbital_moments_μB": {"spins along a": {"Cr": -0.016}, "spins along [0.19 0.37 1]": {"Cr": -0.018}}}, "ground_state": {"method": "r²SCAN", "program": "dft", "energy_above_hull_meV_per_atom": 0, "magnetic_order": "antiferromagnetic"}, "notes_on_the_results": {"notes": ["In the calculated order, spins are opposed in all of the Cr–Cr pairs at 5.61 Å and in 2/3 at 6.35 Å. The real crystal's pattern can be another.", "Spin–orbit coupling is added to the collinear state by second variation. In r²SCAN the spin moments within atomic spheres are Cr ±2.16 μB. Without spin–orbit coupling, and on a rough k-mesh, the gap is about 3.4 eV.", "The easiest direction comes out as a. Spins along [0.19 0.37 1] cost 0.0036 meV per magnetic atom more, and along [0.50 1 −0.36], the hardest, 0.0064. The barrier between the first two is K = 0.0030 MJ/m³. K is less than semilocal functionals usually miss by in an insulator, so which direction is easier isn't settled. The order has less symmetry than the crystal, and this is for the domain whose spins are reversed by the shortest step along [110] and kept by that along a.", "In meV per magnetic atom, the energy along [0.19 0.37 1] less that along a is made of −0.0043 from spin–orbit coupling in second variation and +0.0079 from the dipolar fields between the atoms (without a sample's shape). Half the change in each element's spin–orbit energy is Cs −0.0124, Na +0.0006, Cr +0.0081, H +0.0000. That splits what two elements cause together equally between them, and would add up to the first part if second order were exact.", "Orbital moments are means over a site's atoms, projected on orthogonalised (Löwdin) atomic orbitals, in second variation, and positive where parallel to the atom's spin.", "The dipolar part is summed over the spin density of the run without spin–orbit coupling. It leaves out each atom's field on itself, taking an atom to be all the points that lie nearest to it. With touching spheres as the atoms, it would be +0.0100 meV per magnetic atom, in place of +0.0079.", "In its projected form, r²SCAN sees the spin density only along the direction that is being tested, so a tilt of the spins away from that direction has no exchange field.", "The finest k-mesh has 192 points, with a smearing of 0.05 eV. The directions are compared by their free energies at that smearing. The PAW data and the cutoff, of 561 eV, are the defaults of the DFT code.", "The remaining notes are on the crystal's structure and ground state.", "Without a U, the gap in r²SCAN of a compound with moments on an open d shell can be several times too narrow."]}, "run_times": {"this_property": ["r²SCAN single point (20 atoms, 24 k-points, spin-polarised): 25 s on 4 vCPUs (Intel Xeon).", "NumPy and SciPy, dipolar sum over the spin density: 24 s on 4 vCPUs (Intel Xeon).", "r²SCAN single point with force-theorem magnetic anisotropy, continued from the converged state, 2 runs (20 atoms, 24 k-points, spin-polarised): 56 s and 2.7 min (192-point k-mesh for the non-self-consistent bands) on 4 vCPUs (Intel Xeon).", "Together these used 18 vCPU-minutes."]}}